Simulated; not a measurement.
{"formula": "PmBiO2Br2", "space_group": "P4mm", "property": "refractive index and optical absorption", "method": {"name": "r²SCAN+rVV10 by independent particles, moved to HSE06's gap, without excitons, local fields, phonons or spin–orbit coupling", "program": "Our DFT code (and our DFT code for the ground state's spin–orbit coupling)", "known_error": "We have no test with 4f electrons held in the core, and in our tests on 54 other crystals with direct gaps over 1.2 eV, it missed the refractive index measured below the gap by 3% on average."}, "notes": ["Local fields would lower the index and the absorption most for light polarised perpendicular to its layers. In our tests on four layered semiconductors, that index less the one within the layers was 0.2 to 0.6 too high, so a large birefringence may be half the real one, and a small one many times too small or of the wrong sign. If p, d or f levels of Bi form a band edge, spin–orbit coupling mixes them, which can shrink the spread between polarisations. The 4f electrons of Pm are held in the core, so every transition from or to them is missing, and the real crystal can absorb light below these onsets.", "The onsets share the error of HSE06's gap. In our tests on 56 compounds of Tl, Pb or Bi, HSE06 without spin–orbit coupling missed the measured gap by 0.5 eV on average, and was usually too wide.", "The remaining notes are on the crystal's structure and ground state.", "Pm is calculated as trivalent, with its 4f electrons held in the core, so their moment and levels are left out. Its PAW file is pslibrary's, regenerated with an added f projector that was set by agreement with VASP.", "The gap in r²SCAN+rVV10 is usually too narrow, but the 4f levels that are left out, above all Pr's and Tb's, can really lie inside a wide gap, and make the real one narrower still.", "With spin–orbit coupling a gap in r²SCAN+rVV10 is usually too narrow, so it needn't be nearer the real one than the gap without."], "values": {"refractive_index_at_long_wavelengths": 2.28, "electronic_permittivity": 5.19, "refractive_index_at_589_nm": 2.36, "refractive_index_at_589_nm_by_polarisation": {"across c": 2.41, "along c": 2.28}, "birefringence_at_long_wavelengths": 0.114, "birefringence_at_589_nm": 0.126, "abbe_number": 20, "onset_of_direct_absorption_at_1_per_μm_eV": 3.68, "onset_above_band_gap_eV": 0.5, "onset_of_direct_absorption_at_10_per_μm_eV": 4.65, "direct_absorption_at_589_nm_per_μm": 0, "efficiency_of_an_ideal_solar_cell_0.5_μm_thick_by_direct_absorption_percent": 0.6}, "structure": {"cell": {"a": 3.958, "c": 7.813}, "sites": [["Pm", "1a", 0, 0, 0], ["Bi", "1b", 0.5, 0.5, 0.3102], ["O", "2c", 0.5, 0, 0.1582], ["Br", "1a", 0, 0, 0.5186], ["Br", "1b", 0.5, 0.5, 0.8152]], "relaxed_in": "r²SCAN+rVV10", "starting_structure": "a calculated one from the Open Quantum Materials Database"}, "ground_state": {"method": "r²SCAN+rVV10", "program": "Our DFT code, and our DFT code for spin–orbit coupling", "energy_above_hull_meV_per_atom": 0, "magnetic_order_without_4f_moments": "none"}, "notes_on_the_results": {"notes": ["Every transition is moved up by 0.58 eV, which makes the least direct gap 3.55 eV, as in HSE06. The band gap in HSE06 is 3.18 eV, and without phonons nothing is absorbed between the two.", "The transition across r²SCAN+rVV10's least direct gap, at Z, is allowed: its Kane energy 2|p|²/m is 2.11 eV, as a mean over polarisations (0.00 across c and 6.3 along c).", "Some polarisation reaches 1 per μm at 3.57 eV, and at 3.81 eV all of them do, a spread of 0.24 eV. By axis, it is first reached at 3.81 eV across c and 3.57 eV along c.", "Up to 11 eV, the mean ε₂, smoothed by 0.1 eV, has a peak of 10 at 6.3 eV.", "The mean indices, the absorption, its onsets and the efficiency are from n and k averaged over the three principal polarisations, whose permittivities are the eigenvalues of the complex tensor. The electronic permittivity is the mean of those eigenvalues in the static limit, and so needn't be the mean index squared.", "Sunlight (AM1.5G) offers 1.1 mA/cm² above the band gap of 3.18 eV, of which a film 500 nm thick on a mirror, with no reflection at its front, absorbs 0.2 by direct transitions. With only the radiative loss of a perfect absorber with that gap, a film's efficiency would be 0.6%. With so indirect a gap a real film also absorbs with a phonon's help, as silicon does, and could be far more efficient.", "Spin–orbit coupling, which is left out, narrows the least direct gap by an estimated 0.44 eV, and may move the onsets by as much. A solar cell's efficiency could be far from this one. That estimate is from r²SCAN's gaps with and without the coupling, in our DFT code.", "The remaining notes are on the crystal's structure and ground state.", "The earlier builds can't add it with PAW files that hold 4f electrons in the core. The two runs' gaps are 2.25 eV with the coupling and 2.66 eV without it, and the gap that is given adds that change to the ground state's own."]}, "run_times": {"this_property": ["Our DFT code, HSE06 single point with band energies (6 atoms, 64 k-points, bands at 1 k-point): 15 s on 16 vCPUs (AMD EPYC).", "Our DFT code, r²SCAN+rVV10 single point with independent-particle optics (6 atoms, 128 k-points, 56 bands, k·p interpolation between the k-points): 29 s on 4 vCPUs (Intel Xeon).", "Our DFT code, r²SCAN+rVV10 single point with independent-particle optics (6 atoms, 128 k-points, 1 k-point for the optics, 17 empty bands): 16 s on 4 vCPUs (Intel Xeon).", "Together these used 7.0 vCPU-minutes."]}}